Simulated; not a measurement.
{"molecule": "Sc(NH2)2", "what": "The cross section and rate for the ionisation of diamidoscandium by electrons, with its polarisability, in the gas", "formula": "H4N2Sc", "ligands": {"NH2": "amido"}, "about": "Each species is calculated as one molecule in vacuum, in its lowest form found. Molecules are chosen to fill series, and some have never been made.", "series": ["The ions of M(NH2)2, in the gas", "The ions of ScX2, in the gas", "The ions of Sc(NH2)ₙ, in the gas"], "method": {"structure": "The lowest form found of the neutral, a doublet, from starts that the learned potential OrbMol-v2 proposed. It was relaxed in ωB97X-D3(BJ), in PySCF.", "cross_section": "The binary-encounter-Bethe (BEB) model of Kim and Rudd (Phys. Rev. A 50, 3954), a formula with no fitted constant, on the binding and kinetic energies of Hartree–Fock orbitals from PySCF 2.15.1. Those are in def2-TZVP. The level with the largest share (96%) of the orbital that ωB97X-D3(BJ)'s ion lacks is moved to ωB97M-V's vertical ionisation energy, as is any that lies above that, and the others keep Hartree–Fock's energies, which are often too deep. The rates depend strongly on those levels, so they're rougher than the peak. It's the total over all the ions that a collision gives, but leaves out excitation followed by autoionisation. Orbitals of like energies are listed together. Atoms beyond Ne have that basis uncontracted, and SBKJC core potentials, after Huo and Kim (Chem. Phys. Lett. 319, 576). Ionisation from those cores is left out.", "on_G₀W₀'s_levels": "The same sum, on ωB97X-D3(BJ)'s orbitals in that basis, with their binding energies from PySCF's G₀W₀ (density-fitted, by analytic continuation), and with no level moved. Each estimates a band of the photoelectron spectrum, without spin–orbit coupling, though beyond about 20 eV a real band often breaks up into satellites. Levels that DFT puts deeper than 40 eV only keep DFT's energies, and are marked so. A level's make-up is Löwdin's, in the free atoms' orbitals. Each spin has levels of its own, which only roughly stand for the ion's multiplets.", "dipole_and_polarisability": "ωB97M-V without its VV10 term, in PySCF, with all electrons in x2c-TZVPPall and diffuse functions. The polarisability is the electronic part alone, from the dipole in small static fields."}, "checks_against_measurements": ["On 1 measured peak cross section of a transition metal's compound, BEB on Hartree–Fock's levels is off by 0.30 Å² (2.0%), but that is too few to judge. BEB on G₀W₀'s levels is off by 9.7%.", "The rates, and the cross sections away from the peak, aren't checked.", "On 23 measured first photoelectron bands of transition metals' compounds (mostly closed shells), G₀W₀ is off by a mean of 0.25 eV (2.6%) and at most 0.7 eV, which passes the limit of 5% that was set beforehand. Their deeper levels aren't checked.", "On 16 measured polarisabilities (of hydrides, halides, three metallocenes and OsO4), ωB97M-V is off by a mean of 0.31 Å³ (3.6%), which passes the limit of 6% that was set beforehand, as do its trends. It had no case like this one, so this counts as unchecked."], "vertical_ionisation_energy_eV": {"ωB97M-V": 5.81, "PBE0-D3(BJ)": 5.85, "r²SCAN-D4": 5.74, "B2GP-PLYP-D3(BJ)": 5.88, "CCSD(T)": 5.93}, "Hartree–Fock_orbitals_[binding_eV,kinetic_eV,electrons]": [[6.2, 16.7, 1, "moved to the ionisation energy"], [10.3, 37.7, 3], [10.4, 38.5, 1], [13.5, 46.7, 2], [14.1, 42.2, 2], [16.7, 34.5, 4], [29.2, 50.2, 4], [44.1, 56.9, 6], [71.8, 32.6, 2], [421.9, 601.9, 4]], "BEB_cross_section_Å²": {"8 eV": 0.789, "10 eV": 1.38, "12 eV": 2.19, "15 eV": 3.39, "20 eV": 5.34, "30 eV": 7.73, "50 eV": 9.43, "70 eV": 9.69, "100 eV": 9.28, "200 eV": 7.3, "500 eV": 4.28, "1000 eV": 2.6}, "its_peak": {"eV": 67, "Å²": 9.69}, "BEB_rate_coefficient_for_Maxwellian_electrons_m³_per_s": {"kT = 2 eV": {"value": 1.8e-15, "with_the_methods'_highest_and_lowest_ionisation_energies": [1.7e-15, 1.9e-15]}, "kT = 3 eV": {"value": 7e-15, "with_the_methods'_highest_and_lowest_ionisation_energies": [6.6e-15, 7.3e-15]}, "kT = 5 eV": {"value": 2.6e-14, "with_the_methods'_highest_and_lowest_ionisation_energies": [2.5e-14, 2.7e-14]}, "kT = 10 eV": {"value": 9.1e-14, "with_the_methods'_highest_and_lowest_ionisation_energies": [8.9e-14, 9.2e-14]}}, "on_G₀W₀'s_levels": {"G₀W₀_levels_[binding_eV,kinetic_eV,electrons,make-up]": [[5.8, 26.3, 1, "58% Sc 4s, 28% Sc 3d"], [9.3, 39.8, 4, "87% N 2p"], [12.0, 49.4, 2, "73% N 2p"], [12.6, 44.1, 2, "72% N 2p"], [15.6, 35.4, 4, "64% N 2p, 32% H 1s"], [25.2, 50.9, 4, "61% N 2s, 30% H 1s"], [37.9, 55.8, 3, "97% Sc 3p"], [38.6, 56.6, 3, "100% Sc 3p"], [61.1, 32.2, 2, "98% Sc 3s", "DFT's"], [390.7, 601.4, 4, "100% N 1s", "DFT's"]], "BEB_cross_section_Å²": {"8 eV": 0.595, "10 eV": 1.25, "12 eV": 2.16, "15 eV": 3.64, "20 eV": 5.85, "30 eV": 8.52, "50 eV": 10.5, "70 eV": 10.8, "100 eV": 10.4, "200 eV": 8.18, "500 eV": 4.79, "1000 eV": 2.9}, "its_peak": {"eV": 68, "Å²": 10.8}, "BEB_rate_coefficient_for_Maxwellian_electrons_m³_per_s": {"kT = 2 eV": 1.6e-15, "kT = 3 eV": 6.8e-15, "kT = 5 eV": 2.7e-14, "kT = 10 eV": 9.9e-14}, "agreement": "Its first level, at 5.82 eV, is within 1% of ωB97M-V's vertical ionisation energy. Its peak is 12% above that on Hartree–Fock's levels, and its rate at kT = 3 eV is 3% below theirs."}, "in_ωB97M-V": {"dipole_moment_D": 0.12, "mean_polarisability_Å³": 15.9}, "atoms_in_ωB97X-D3(BJ)_Å": "Sc 0.000 0.000 0.000; N -0.338 -0.183 -1.938; H 0.364 -0.039 -2.656; H -1.202 -0.426 -2.405; N -1.401 -0.290 1.362; H -2.378 -0.513 1.221; H -1.245 -0.231 2.363", "run_times": ["ωB97X-D3(BJ) relaxations of a neutral species, with its vibrations, and its single points in four functionals and with spin–orbit coupling, and its ions at that structure, its Hartree–Fock orbitals and its dipole in small fields, in PySCF (7 atoms): 307 s on 4 vCPUs (Intel Xeon).", "ωB97X-D3(BJ) single points of a neutral and its cation, with the neutral's Hartree–Fock orbitals and G0W0 levels, in PySCF (7 atoms): 50 s on 4 vCPUs (AMD EPYC)."]}